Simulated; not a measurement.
{"formula": "CeBr2Cl6", "space_group": "C2/c", "property": "refractive index and optical absorption", "method": {"name": "r²SCAN+rVV10 by independent particles, moved to HSE06's gap, without excitons, local fields, phonons or spin–orbit coupling", "program": "dft", "known_error": "In our tests on 54 crystals with direct gaps over 1.2 eV, it missed the refractive index measured below the gap by 3% on average, while Abbe numbers were about a quarter too high, and absorption near the edge was often only half the measured."}, "notes": ["The onsets share the error of HSE06's gap. In our three tests on gaps that end in an empty f level, HSE06 without spin–orbit coupling lay 0 to 1.1 eV above the measured optical gap."], "caution": "Some of these results are doubtful; see the notes after them.", "values": {"refractive_index_at_long_wavelengths": 2.0, "electronic_permittivity": 4.01, "refractive_index_at_589_nm": 2.19, "refractive_index_at_589_nm_by_polarisation": {"perpendicular to the bc plane": 1.93, "along b": 2.27, "along c": 2.34}, "birefringence_at_long_wavelengths": 0.369, "birefringence_at_589_nm": 0.406, "abbe_number": null, "onset_of_direct_absorption_at_1_per_μm_eV": 2.14, "onset_above_band_gap_eV": 0.41, "onset_of_direct_absorption_at_10_per_μm_eV": 3.43, "direct_absorption_at_589_nm_per_μm": 0.69, "efficiency_of_an_ideal_solar_cell_0.5_μm_thick_by_direct_absorption_percent": 19.3}, "structure": {"cell": {"a": 13.172, "b": 12.126, "c": 7.154, "beta": 96.27}, "sites": [["Ce", "4e", 0, 0.0941, 0.25], ["Br", "8f", 0.1346, 0.5003, 0.6549], ["Cl", "8f", 0.1037, 0.0743, 0.9444], ["Cl", "8f", 0.1253, 0.2285, 0.4032], ["Cl", "8f", 0.1337, 0.3689, 0.9054]], "relaxed_in": "r²SCAN+rVV10", "starting_structure": "a calculated one from the Alexandria database"}, "ground_state": {"method": "r²SCAN+rVV10", "program": "dft", "energy_above_hull_meV_per_atom": 65, "magnetic_order": "none"}, "notes_on_the_results": {"notes": ["Every transition is moved up by 1.18 eV, which makes the least direct gap 1.73 eV, as in HSE06. That is also its band gap.", "The transition across r²SCAN+rVV10's least direct gap, at Γ, is forbidden or nearly so: its Kane energy 2|p|²/m is under 0.01 eV. No transition at that point up to 3.0 eV higher has a mean Kane energy of 1 eV.", "Direct absorption that is under 1 per μm, but can still matter in a thick piece, begins at the least direct gap of 1.73 eV.", "Some polarisation reaches 1 per μm at 1.74 eV, but from 1.80 to 1.96 eV none does, and only at 2.20 eV do they all. The first polarisation lies at 10° from a and the last at 42° from c, 64° apart. In between, the strongest absorption falls back to 0.54 per μm, at 1.90 eV.", "Up to 9 eV, the mean ε₂, smoothed by 0.1 eV, has 5 peaks, of which the lowest in energy and the most prominent are 0.81 at 2.8 eV, 4.7 at 4.4 eV, 6.0 at 5.8 eV and 2.1 at 7.7 eV.", "Light of 589 nm lies above the direct gap, so the index there is the real part of a complex one, which we haven't tested and which can change fast with the wavelength. The mean index rises by 0.0156 from 656 to 486 nm, for an Abbe number of 76.5, which doesn't count, since the crystal absorbs at or near those wavelengths.", "Sunlight (AM1.5G) offers 21.7 mA/cm² above the band gap of 1.73 eV, of which a film 500 nm thick on a mirror, with no reflection at its front, absorbs 14.8. With only the radiative loss of a perfect absorber with that gap, a film's efficiency would be 19.3%. That is as uncertain as the absorption near the edge.", "The shift exceeds the gap that it corrects, so the strength of the absorption near the edge is uncertain. Local fields would lower the index and the absorption most for light polarised perpendicular to its chains. r²SCAN+rVV10 misplaces the f levels of Ce, so the transitions from or to them are unreliable.", "Spin–orbit coupling, which is left out, narrows the least direct gap by 0.17 eV, and may move the onsets by as much. The absorption at 589 nm could then be much stronger.", "A weaker band lies below the main absorption, and the onset at 1 per μm may be either's.", "The remaining notes are on the crystal's structure and ground state.", "At its size, the gap in r²SCAN+rVV10 is typically 20 to 40% too narrow, by our tests, and can be under half the real one."]}, "run_times": {"this_property": ["HSE06 single point with band energies (18 atoms, 36 k-points, bands at 4 k-points): 91 s on 32 vCPUs (AMD EPYC).", "r²SCAN+rVV10 single point with independent-particle optics (18 atoms, 64 k-points, 191 bands, k·p interpolation between the k-points): 2.1 min on 16 vCPUs (Intel Xeon).", "r²SCAN+rVV10 single point with independent-particle optics (18 atoms, 64 k-points, 1 k-point for the optics, 53 empty bands): 1.9 min on 16 vCPUs (Intel Xeon).", "Together these used 1.9 vCPU-hours."]}}